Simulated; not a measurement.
{"formula": "Sc2CoPt9", "space_group": "P4/mmm", "property": "Bader charges", "method": {"name": "r²SCAN, with Bader's analysis of the density", "program": "our DFT code", "known_error": "In our tests on over 100 crystals, our DFT code's and VASP's mean charges of an element differed by 0.01 e in the median, and by about 0.3 e at most, in perchlorates, where our DFT code's match a calculation with all the electrons."}, "notes": ["Sites are numbered by element in the order of the structure's list, and are given only where an element's atoms differ by 0.05 e or more.", "A Bader charge is not an oxidation state: in a salt it's usually smaller, and in an alloy it also counts how the atoms share the space.", "Our own script averages the atoms' charges, and gives any maximum of the density on a bond between two like atoms of a non-metal or metalloid to those atoms.", "Electrons between the atoms, as in an electride, count as an atom's unless the density has a maximum there.", "The values leave out spin–orbit coupling.", "The remaining notes are on the crystal's structure and ground state.", "r²SCAN puts the magnetic metals Cr, Fe and Co too low in energy beside many of their compounds, so one that has been made can seem unstable, most of all where that element is among its competing phases.", "r²SCAN can give a metal moments that are too large, or that the real one lacks, and can choose the wrong order."], "values": {"mean_charges_e": {"Sc": 1.72, "Co": 0.8, "Pt": -0.47}, "charges_of_unlike_sites_e": {"Pt1": -0.25, "Pt2": -0.56, "Pt3": -0.57, "Pt4": -0.43}, "mean_basin_volumes_Å3": {"Sc": 9.0, "Co": 9.9, "Pt": 17.4}}, "structure": {"cell": {"a": 3.943, "c": 11.845}, "sites": [["Sc", "2g", 0, 0, 0.3306], ["Co", "1a", 0, 0, 0], ["Pt", "1c", 0.5, 0.5, 0], ["Pt", "2e", 0, 0.5, 0.5], ["Pt", "2h", 0.5, 0.5, 0.3307], ["Pt", "4i", 0, 0.5, 0.1606]], "relaxed_in": "r²SCAN", "starting_structure": "a calculated one from the Alexandria database"}, "ground_state": {"method": "r²SCAN", "program": "our DFT code", "energy_above_hull_meV_per_atom": 14, "magnetic_order": "antiferromagnetic"}, "run_times": {"this_property": ["Our DFT code, r²SCAN single point with Bader charges (24 atoms, 324 k-points, spin-polarised): 2.3 min on 16 vCPUs (Intel Xeon)."]}}